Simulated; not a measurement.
{"formula": "Cs2ThSnTe4", "space_group": "P2/m", "property": "band gap", "method": {"name": "HSE06, without phonons or spin–orbit coupling, but for the values that name the coupling", "program": "dft", "known_error": "In our tests on 150 semiconductors to which it gave 1 to 4 eV, HSE06 missed the measured gap by 0.3 eV on average, and was up to about 1 eV too narrow in ionic ones."}, "notes": ["The change that spin–orbit coupling makes to the gap is from HSE06 made self-consistent with it.", "In our tests on 16 gaps under 4 eV, HSE06 with the coupling was 0.2 eV narrower than measured on average, and it can be 1 eV narrower in an ionic crystal.", "Coordinates of k are in the reciprocal axes of the conventional cell."], "structure": {"cell": {"a": 8.107, "b": 4.642, "c": 9.148, "beta": 106.56}, "sites": [["Cs", "1a", 0, 0, 0], ["Cs", "1e", 0.5, 0.5, 0], ["Th", "1f", 0, 0.5, 0.5], ["Sn", "1g", 0.5, 0, 0.5], ["Te", "2m", 0.227, 0, 0.6936], ["Te", "2n", 0.2599, 0.5, 0.3072]], "relaxed_in": "r²SCAN+rVV10", "starting_structure": "a calculated one from the Alexandria database"}, "values": {"band_gap_eV": 1.34, "gap_type": "indirect", "valence_top_at": "zone-boundary point k = (0.5, 0, 0)", "conduction_bottom_at": "Γ", "least_direct_gap_eV": 1.56, "least_direct_gap_at": "zone-boundary point k = (0.5, 0, −0.5)", "band_gap_with_spin_orbit_eV": 1.27, "least_direct_gap_with_spin_orbit_eV": 1.5}, "ground_state": {"method": "r²SCAN+rVV10", "program": "dft", "energy_above_hull_meV_per_atom": 4, "band_gap_eV": 1.1, "band_gap_with_spin_orbit_eV": 1.04, "magnetic_order": "none"}, "run_times": {"this_property": ["HSE06 single point with band energies, 2 runs (8 atoms): 10 s (12 k-points, bands at 2 k-points) and 18 s (50 k-points, bands at 8 k-points) on 16 vCPUs (AMD EPYC).", "HSE06+SOC single point with band energies (8 atoms, 12 k-points, bands at 2 k-points): 55 s on 16 vCPUs (AMD EPYC).", "Together these used 22 vCPU-minutes."]}}